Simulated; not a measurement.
{"formula": "Cu2MgSnTe4", "space_group": "I-4", "property": "point defect", "of": {"defect": "N on Te's site"}, "method": {"name": "r²SCAN+rVV10 supercell at one k-point, searched from several starting structures in PBEsol, corrected for its size, and set against HSE06's band edges", "program": "VASP 6.6.1, with our DFT code for the band edges and the permittivity, and pydefect 0.10.1 for the correction", "known_error": "Twenty-four acceptors' levels were 0.26 eV from measured ones on average, and mostly too deep; formation energies were 0.5 eV off for Schottky and Frenkel pairs, nearly all in halides, and a like calculation of neutral oxygen vacancies was 0.8 eV off."}, "notes": ["Charges from +1 to −1 were calculated, in a supercell of 48 atoms whose images lie 11.6 Å apart. There, at one mean-value k-point, away from Γ, VASP relaxed eight defect structures with PBEsol, and then, with r²SCAN+rVV10, the best at each charge that the defect held. A relaxation stops, often at its first step in the second functional, once it is predicted to gain under 4 meV more in the first or 8 meV in the second, and that gain is counted. One that runs out of steps may have up to 50 meV left. The size correction (after Kumagai and Oba) uses a static permittivity of 11.8 to 12.0 by axis, from our DFT code's perturbation theory with r²SCAN. That functional gives this crystal a direct gap of only 0.30 eV, so the permittivity is a rough one, from a coarse k-mesh that avoids the points of high symmetry.", "N₂ is taken as no richer than at 1000 K and 1 bar, and all else is at 0 K.", "Only the nearest neighbours are listed, so longer bonds may be left out.", "The remaining notes are on the crystal's structure and ground state.", "The ground state's two gaps alone don't show whether spin–orbit coupling has inverted the bands.", "r²SCAN+rVV10 puts Cu's and Ag's filled d levels too high, so such a compound's gap is typically 0.6 to 1.1 eV too narrow, and can close.", "With spin–orbit coupling a gap in r²SCAN+rVV10 is usually too narrow, unless the bands are inverted, so it needn't be nearer the real one than the gap without."], "caution": "Some of these results are doubtful; see the notes after them.", "structure": {"cell": {"a": 6.178, "c": 12.358}, "sites": [["Cu", "2a", 0, 0, 0], ["Cu", "2c", 0, 0.5, 0.25], ["Mg", "2b", 0, 0, 0.5], ["Sn", "2d", 0, 0.5, 0.75], ["Te", "8g", 0.2196, 0.2509, 0.1233]], "relaxed_in": "r²SCAN+rVV10", "starting_structure": "a calculated one from the Open Quantum Materials Database"}, "values": {"host_band_gap_eV": 0.71, "stable_charges": [0, -1], "transition_levels": [{"charges": "0/-1", "above_valence_band_eV": 0.05, "below_conduction_band_eV": 0.66, "kind": "shallow acceptor"}], "formation_energy_with_fermi_level_at_valence_band_top_eV": {"0": 2.97, "-1": 3.02}, "formation_energy_with_fermi_level_in_mid_gap_eV": 2.66, "growth_for_these_energies": {"favours_the_defect": "most", "chemical_potentials_from_elements_at_0_K_eV": {"N": -1.03, "Te": -0.22}, "in_equilibrium_with": ["the phases into which the crystal would decompose, in its place", "elemental Cu", "N₂ gas at 1000 K and 1 bar", "solid SnTe from the Materials Project", "solid Cu₅Sn₂Te₇ from the Materials Project"]}}, "ground_state": {"method": "r²SCAN+rVV10", "program": "our DFT code", "energy_above_hull_meV_per_atom": 30, "magnetic_order": "none"}, "notes_on_the_results": {"notes": ["Aligned by the mean electrostatic potential, HSE06's valence-band top lies 0.41 eV below r²SCAN+rVV10's, and its conduction-band bottom 0.09 eV above r²SCAN+rVV10's, whose gap is 0.21 eV with the supercell's settings. These values leave out spin–orbit coupling, which narrows the ground state's gap by 0.15 eV. Unless it is said below, a deep level stays put while those edges move, so its depth changes by that edge's shift.", "The level (0/−1) is shallow: no deeper state of its hole was found by a search that began in PBEsol, and a hydrogen-like model with a calculated band mass of 0.49 free-electron masses binds it by roughly 0.047 eV.", "At a charge of −1, it has 2 Cu at 1.95 Å, 1 Mg at 2.03 Å and 1 Sn at 2.08 Å, where Te had 2 Cu at 2.57 Å, 1 Mg at 2.77 Å and 1 Sn at 2.80 Å, and lies 0.3 Å off the site, and 2 Cu atoms have moved 0.8 Å towards the defect's site.", "These energies put the crystal 30 meV per atom above its competing phases of other formulas, so it is taken as level with them, which narrows the chemical potentials' range or fixes them."]}, "run_times": {"this_property": ["Our DFT code, r²SCAN single point, 2 runs (8 atoms): 8 s (36 k-points) and 13 s (144 k-points) on 4 vCPUs (AMD EPYC).", "Our DFT code, r²SCAN single point with band energies, 3 runs (8 atoms, 5×5×5 k-mesh): from 11 s (bands at 3 k-points) to 29 s (bands at 80 k-points) on 4 vCPUs (AMD EPYC), summing to 53 s.", "Our DFT code, HSE06 single point with band energies, 2 runs (8 atoms, 75 k-points): 70 s (bands at 3 k-points) and 91 s (bands at 2 k-points) on 16 vCPUs.", "Our DFT code, HSE06 single point (8 atoms, 75 k-points): 54 s on 16 vCPUs (Intel Xeon).", "Our DFT code, r²SCAN single point with band energies (8 atoms, 75 k-points, bands at 4 k-points): 14 s on 4 vCPUs (Intel Xeon).", "Our DFT code, r²SCAN DFPT permittivity and Born charges with their ground state (8 atoms, 32 k-points): 14 min on 4 vCPUs (Intel Xeon).", "Our DFT code, r²SCAN DFPT Γ-point phonons with their ground state (8 atoms, 32 k-points): 14 min on 16 vCPUs (Intel Xeon).", "pydefect, finite-size charge corrections, 7 runs: 2 to 3 s each on 4 vCPUs, summing to 16 s.", "Its runs, timed or not, include those on the perfect crystal, and any on an element, but not those behind its hull of competing phases."]}}